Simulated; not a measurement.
{"formula": "Zr2Ir5Si3", "space_group": "Cmc2_1", "property": "Bader charges", "method": {"name": "r²SCAN, with Bader's analysis of the density", "program": "our DFT code", "known_error": "In our tests on over 100 crystals, our DFT code's and VASP's mean charges of an element differed by 0.01 e in the median, and by about 0.3 e at most, in perchlorates, where our DFT code's match a calculation with all the electrons."}, "notes": ["Sites are numbered by element in the order of the structure's list, and are given only where an element's atoms differ by 0.05 e or more.", "A Bader charge is not an oxidation state: in a salt it's usually smaller, and in an alloy it also counts how the atoms share the space.", "Our own script averages the atoms' charges, and gives any maximum of the density on a bond between two like atoms of a non-metal or metalloid to those atoms.", "Electrons between the atoms, as in an electride, count as an atom's unless the density has a maximum there.", "The values leave out spin–orbit coupling."], "structure": {"cell": {"a": 3.931, "b": 23.476, "c": 6.552}, "sites": [["Zr", "4a", 0, 0.0231, 0], ["Zr", "4a", 0, 0.3245, 0.027], ["Ir", "4a", 0, 0.097, 0.3601], ["Ir", "4a", 0, 0.2075, 0.2525], ["Ir", "4a", 0, 0.2068, 0.8362], ["Ir", "4a", 0, 0.3729, 0.5463], ["Ir", "4a", 0, 0.4443, 0.1649], ["Si", "4a", 0, 0.1119, 0.7473], ["Si", "4a", 0, 0.2674, 0.5433], ["Si", "4a", 0, 0.457, 0.7949]], "relaxed_in": "r²SCAN", "starting_structure": "a calculated one from the Alexandria database"}, "values": {"mean_charges_e": {"Zr": 1.79, "Ir": -1.33, "Si": 1.02}, "charges_of_unlike_sites_e": {"Zr1": 1.75, "Zr2": 1.83, "Ir1": -1.38, "Ir2": -1.23, "Ir3": -1.64, "Ir4": -0.66, "Ir5": -1.75, "Si1": 0.88, "Si2": 1.39, "Si3": 0.79}, "mean_basin_volumes_Å3": {"Zr": 12.3, "Ir": 19.7, "Si": 9.4}}, "ground_state": {"method": "r²SCAN", "program": "our DFT code", "energy_above_hull_meV_per_atom": 87, "magnetic_order": "none"}, "run_times": {"this_property": ["Our DFT code, r²SCAN single point with Bader charges (20 atoms, 360 k-points): 67 s on 16 vCPUs (AMD EPYC)."]}}